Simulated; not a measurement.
{"formula": "LaAlO3", "space_group": "I4/mcm", "property": "Bader charges", "method": {"name": "r²SCAN, with Bader's analysis of the density", "program": "our DFT code", "known_error": "In our tests on over 100 crystals, our DFT code's and VASP's mean charges of an element differed by 0.01 e in the median, and by about 0.3 e at most, in perchlorates, where our DFT code's match a calculation with all the electrons."}, "notes": ["A Bader charge is not an oxidation state: in a salt it's usually smaller, and in an alloy it also counts how the atoms share the space.", "Our own script averages the atoms' charges, and gives any maximum of the density on a bond between two like atoms of a non-metal or metalloid to those atoms.", "The remaining notes are on the crystal's structure and ground state.", "A measured crystal that otherwise matches it is reported with a distortion to a lower symmetry, which the calculated one lacks.", "The gap in r²SCAN is typically 20 to 30% too narrow, by our tests."], "values": {"mean_charges_e": {"La": 2.15, "Al": 2.59, "O": -1.58}, "mean_basin_volumes_Å3": {"La": 16.6, "Al": 3.1, "O": 11.6}}, "structure": {"cell": {"a": 5.353, "c": 7.608}, "sites": [["La", "4b", 0, 0.5, 0.25], ["Al", "4c", 0, 0, 0], ["O", "4a", 0, 0, 0.25], ["O", "8h", 0.225, 0.725, 0]], "relaxed_in": "r²SCAN", "starting_structure": "a calculated one from the Materials Project"}, "ground_state": {"method": "r²SCAN", "program": "our DFT code", "energy_above_hull_meV_per_atom": 0, "magnetic_order": "none"}, "run_times": {"this_property": ["Our DFT code, r²SCAN single point with Bader charges (10 atoms, 7×7×7 k-mesh): 9 s on 4 vCPUs (AMD EPYC)."]}}